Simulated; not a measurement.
{"formula": "MnAlGe", "space_group": "Pnma", "property": "surface energy and work function", "of": {"face": "(0 1 3)", "termination": "MnAlGe, with MnAlGe at 2.19 Å beneath it as cut"}, "method": {"name": "r²SCAN on a slab", "program": "dft", "known_error": "In our r²SCAN tests on four faces of Fe and Ni, work functions were 0.25 to 1.0 eV too low, and Fe's mean surface energy matched measurement; other magnets' are untested."}, "notes": ["The slab was started in the crystal's magnetic order, and no other was tried at the face.", "The surface stress is rough: in our test on one face of a metal, it went from 0.8 to 1.9 N/m with the mesh and the thickness.", "The moments are sizes, for each element's outermost atoms, however deep those lie. Each is within a sphere whose radius is about 0.4 of its atom's shortest bond, so a change in that bond at the face changes the value by that alone.", "The cut breaks 15.1 Mn–Al (2.69 to 2.76 Å), 15.1 Mn–Ge (2.62 to 2.82 Å), 10.1 Al–Ge (2.63 to 2.69 Å) and 2.5 Al–Al (2.72 Å) bonds per nm², for the two new faces together.", "The slab is bare and stoichiometric. A learned potential (PET-OMat) chose its cut and starting positions, from which r²SCAN relaxed it. A reconstruction may have been missed, and no other thickness was tried.", "The remaining notes are on the crystal's structure and ground state.", "r²SCAN can give a metal moments that are too large, or that the real one lacks, and can choose the wrong order.", "r²SCAN's large moments on Mn made several metals' volumes over 5% too large in our tests."], "caution": "The crystal's structure or ground state is in some doubt; see the notes after the results.", "values": {"surface_energy_J_per_m2": 0.91, "work_function_eV": 4.32, "tensile_surface_stress_averaged_over_directions_N_per_m": 1.7, "outer_atoms_move_out_from_slab_middle_A": {"Ge": {"least": 0.06, "greatest": 0.17}, "Al": 0.13, "Mn": -0.01}, "moment_within_spheres_of_topmost_atoms_μB": {"Mn": 3.6}, "their_moment_within_spheres_in_the_crystal_μB": {"Mn": 3.09}}, "structure": {"cell": {"a": 5.808, "b": 3.643, "c": 8.214}, "sites": [["Mn", "4c", 0.1203, 0.25, 0.2448], ["Al", "4c", 0.1298, 0.25, 0.5813], ["Ge", "4c", 0.1421, 0.25, 0.9018]], "relaxed_in": "r²SCAN", "starting_structure": "a calculated one from the Alexandria database", "slab": {"atoms": 72, "thickness_A": 13.1, "surface_cell": {"a": 5.81, "b": 13.67, "gamma": 90.0}}}, "ground_state": {"method": "r²SCAN", "program": "dft", "energy_above_hull_meV_per_atom": 136, "magnetic_order": "antiferromagnetic"}, "notes_on_the_results": {"notes": ["The remaining notes are on the crystal's structure and ground state.", "Another structure of this formula, a measured one (COD 9008318) in space group P4/nmm, lies 117 meV per atom below the crystal."]}, "run_times": {"this_property": ["The learned potential PET-OMat, first guess at the structure, which DFT may not use (12 atoms): 9 s on 4 vCPUs (AMD EPYC).", "The learned potential PET-OMat, screening and relaxations of candidate slabs, 3 runs (at most 96 atoms): from 42 s (1 face) to 3.1 min (15 faces) on 16 vCPUs (AMD EPYC), summing to 4.6 min.", "r²SCAN relaxation in a fixed cell, 3 runs (spin-polarised, cell with vacuum): from 70 s (24 atoms, 70 k-points, 4 steps) to 5.6 min (72 atoms, 21 k-points, 6 steps) on 16 vCPUs (Intel Xeon), summing to 11 min.", "r²SCAN single point, 6 runs (spin-polarised): from 70 s (12 atoms, 1,200 k-points) to 6.0 min (60 atoms, 42 k-points, cell with vacuum) on 16 vCPUs, summing to 15 min.", "Together these used 8.1 vCPU-hours.", "These runs were for 3 cuts of its faces together."]}}